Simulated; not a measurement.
{"title": "Dissociative adsorption, on bare TiN(100): Si₂H₆ dissociates at its bond to SiH₃", "sort": "dissociative adsorption", "process": "Steps of this sort occur in chemical vapour and atomic layer deposition. These molecules and this surface are one of many combinations that were calculated for comparison, and need not be a working process.", "equation": "Si₂H₆ → SiH₃* + SiH₃*", "notation": "A star marks what is bound to the surface. SiH₃ is silyl.", "surface": "bare TiN(100)", "molecules": ["Si₂H₆, disilane"], "series": [{"series": "on several surfaces: Si₂H₆ dissociates at its bond to SiH₃", "what_changes": "the surface", "here": "bare TiN(100)"}, {"series": "on bare TiN(100): SiH₃L dissociates at its bond to L", "what_changes": "the ligand L", "here": "SiH₃"}], "method": {"slab": "The slab was cut from the bulk crystal, with 4 atomic layers. The lowest 2 are held at the bulk's places. The cell has r²SCAN+rVV10's own lattice constants. For this record DFT relaxed all but the 52 held atoms of the slab's 104 (Ti₅₂N₅₂), in a periodic cell of 10.77 by 10.77 Å at 90° (1.16 nm²) that is 25 Å high.", "dft": "Plane-wave PAW DFT in our DFT code, with a cutoff of 510 eV (around which the plane waves fade out), a 3×3 mesh of k-points centred on Γ, Gaussian smearing of 0.2 eV and a dipole correction. Each gas is one molecule in a box, at the same cutoff. Structures were converged on r²SCAN+rVV10's own forces, to 0.03 eV/Å unless a doubt says otherwise, by our optimiser, in which a learned potential only chooses the next point. Each energy is then a single point with a search for lower electronic states, magnetic ones included. The values in rev-vdW-DF2 and RPBE are such single points on r²SCAN+rVV10's structures, and not those methods' own minima or saddles. RPBE has no dispersion term, so can put a state that dispersion binds, as it does a large adsorbed molecule, far too high.", "search": "Paths were searched with the potential PET-MAD (PET-MAD-S 1.6, learned from r²SCAN without spin), with D3(BJ) added. From 4 choices of reacting atoms it relaxed 199 poses with the bonds half made, tried to climb from 36 of them to saddles, and drove the bonds from 20 other starts, and found 28 paths, repeats included. The choices were of these sorts: with the molecule's Si brought to an N atom bonded to five Ti, and its Si to a Ti atom bonded to five N; over one Ti atom; with the molecule's Si brought to a Ti atom bonded to five N, and its Si to a Ti atom bonded to five N; with only the ligand brought to a Ti atom bonded to five N. A second learned potential made 160 further searches for saddles and relaxed 200 poses of the adsorbed gas. The path that is given began as the second potential's proposal. 9 of the lowest paths were then tried in DFT. The record gives one that runs downhill from the gas if there is one, and otherwise the lowest, preferring those without side reactions. Each saddle has a negative curvature in DFT, and was followed down on both sides. A lower path, or another reaction altogether, may exist. Any barrier between the gas and the path's start wasn't searched for in DFT.", "zero_point_terms": "They are harmonic, from the vibrations of 14 atoms at and around the reacting bonds, with all the others held. Each is for r²SCAN+rVV10's own states, and needn't suit a method whose value is between others. ", "warnings": "The optimiser's points go through the program's interface for dynamics, which can warn of a trajectory's energy whenever the search jumps to an unrelated structure. A real change of electronic state at a given structure shows against its single point, and is then listed as a doubt."}, "known_errors": ["This sort of step missed our check against measurements. Against 10 barriers from the gas to the dissociation of H₂, CH₄ and NH₃ on elemental metals, derived from experiments, r²SCAN+rVV10 was off by 0.34 eV on average (55% of their mean size), and too low in 9. Of 24 differences over 0.3 eV between those cases, r²SCAN+rVV10 had the right sign in 24, and was off by 0.26 eV (35%) on average. Most of the references are for a rigid face, where ours relaxes. That of H₂ on Ru is on the way in from the gas, where ours is a later saddle. No precursor was checked.", "In 97 random steps of this kind, searched with one potential, a second search with twice the tries found a path more than 0.1 eV lower, or one with no barrier, in 16, where barriers averaged 0.9 eV. Three slower ones hadn't ended, and neither search can find a mechanism that wasn't among its routes.", "On our structures, mostly of non-metals, VASP's single points repeated 133 of r²SCAN+rVV10's barriers to 0.008 eV on average (1% of their mean size), and 159 reaction energies to 0.012 eV (1%). A finer k-mesh moved such values by under 0.01 eV on average (under 1%), and by 0.17 eV at most.", "Reactions weren't tested so.", "Energies are electronic ones, extrapolated to no smearing, with no zero-point, thermal or entropy terms and no spin–orbit coupling. They hold for this slab and coverage, and the slab's size wasn't varied for this case."], "reacting_bonds": {"site_and_mechanism": "over one Ti atom", "bonds_to_break": ["Si105–Si109"], "pairs_that_the_search_drew_together": ["Si105–Ti82", "Si109–Ti82"]}, "outcome": "One saddle was found on the path.", "values": [{"quantity": "barrier", "definition": "The energy of the saddle less that of the adsorbed complex. The path itself starts 0.09 eV above the latter, and no barrier between those two was calculated. In RPBE, another of the path's saddles or minima gives a larger value, which is the one given.", "eV": {"r²SCAN+rVV10": 0.39, "rev-vdW-DF2": 0.36, "RPBE": 0.37}, "agreement": "The slab's 2 methods with dispersion span 0.03 eV, or 8% of r²SCAN+rVV10's value.", "zero_point_term_to_add_eV": {"r²SCAN+rVV10": -0.05}}, {"quantity": "saddle's energy from the gas", "definition": "The energy of the saddle less that of the reactants apart. It's negative where the saddle lies below the gas's level.", "eV": {"rev-vdW-DF2": -0.48, "RPBE": 0.64}, "zero_point_term_to_add_eV": {"r²SCAN+rVV10": 0.01}}, {"quantity": "reverse barrier", "definition": "The energy of the saddle less that of the path's end.", "eV": {"r²SCAN+rVV10": 0.25, "rev-vdW-DF2": 0.28, "RPBE": 0.22}, "agreement": "The slab's 2 methods with dispersion span 0.03 eV, or 12% of r²SCAN+rVV10's value.", "zero_point_term_to_add_eV": {"r²SCAN+rVV10": -0.06}}, {"quantity": "largest rise", "definition": "Each method's own largest rise from one state to a later one, between the reactants and the products, among the states that it calculated. In r²SCAN+rVV10 it's from the adsorbed complex to the saddle.", "eV": {"r²SCAN+rVV10": 0.39, "rev-vdW-DF2": 0.36, "RPBE": 0.64}, "agreement": "The slab's 2 methods with dispersion span 0.03 eV, or 8% of r²SCAN+rVV10's value.", "zero_point_term_to_add_eV": {"r²SCAN+rVV10": -0.05}}, {"quantity": "adsorption energy", "definition": "The energy of the adsorbed complex less that of the reactants apart. It's negative where the gas binds, before it reacts. Places near the reacting sites were searched, and DFT also began from the lowest pose of a separate search over the whole face.", "eV": {"r²SCAN+rVV10": -1.12, "rev-vdW-DF2": -0.84, "RPBE": 0.29}, "agreement": "The slab's 2 methods with dispersion agree on the sign, and span 0.28 eV, or 25% of r²SCAN+rVV10's value. RPBE, without dispersion, has the opposite sign to r²SCAN+rVV10.", "zero_point_term_to_add_eV": {"r²SCAN+rVV10": 0.06}}, {"quantity": "reaction energy", "definition": "The energy of the path's end less that of the reactants apart. It's negative where the step releases energy. The product is the minimum in which this path ends, and may not be the lowest.", "eV": {"rev-vdW-DF2": -0.77, "RPBE": 0.42}, "zero_point_term_to_add_eV": {"r²SCAN+rVV10": 0.07}}], "rate_constants": {"about": "log₁₀ of rates in s⁻¹ over one saddle at one site, by harmonic transition-state theory. Each takes its method's energies, and r²SCAN+rVV10's quantum vibrations of the atoms that the zero-point terms cover, with those under 50 cm⁻¹ raised to that. The spread is that of the methods with dispersion. It isn't the whole error, since tunnelling, other paths, anharmonic motion and the other atoms' entropy are left out. None is given where a barrier is too low for the theory, or from a molecule that the method binds by under 3kT. They haven't been checked against measurements, and aren't rates of growth or etching.", "tables": [{"of": "From the gas over the saddle. It's for a free site and an ideal gas at 1 Torr, and holds while adsorbed molecules mostly desorb again. None is given where they would mostly fill the site.", "rates": [{"celsius": 300, "log10_per_second": {"r²SCAN+rVV10": null, "rev-vdW-DF2": 4.6, "RPBE": -5.3}}, {"celsius": 400, "log10_per_second": {"r²SCAN+rVV10": null, "rev-vdW-DF2": 4.0, "RPBE": -4.4}}]}, {"of": "From the adsorbed complex over the saddle. The molecule can desorb instead, so this doesn't rank gases by how readily they react. ", "rates": [{"celsius": 100, "log10_per_second": {"r²SCAN+rVV10": 8.5, "rev-vdW-DF2": 8.9, "RPBE": null}, "spread_in_decades": 0.4}, {"celsius": 200, "log10_per_second": {"r²SCAN+rVV10": 9.5, "rev-vdW-DF2": 9.8, "RPBE": null}, "spread_in_decades": 0.3}, {"celsius": 300, "log10_per_second": {"r²SCAN+rVV10": 10.2, "rev-vdW-DF2": 10.5, "RPBE": null}, "spread_in_decades": 0.3}, {"celsius": 400, "log10_per_second": {"r²SCAN+rVV10": 10.7, "rev-vdW-DF2": 11.0, "RPBE": null}, "spread_in_decades": 0.3}]}, {"of": "Backwards from the path's end over the saddle.", "rates": [{"celsius": 100, "log10_per_second": {"r²SCAN+rVV10": 10.1, "rev-vdW-DF2": 9.7, "RPBE": 10.6}, "spread_in_decades": 0.4}, {"celsius": 200, "log10_per_second": {"r²SCAN+rVV10": 10.7, "rev-vdW-DF2": 10.4, "RPBE": 11.1}, "spread_in_decades": 0.3}, {"celsius": 300, "log10_per_second": {"r²SCAN+rVV10": 11.1, "rev-vdW-DF2": 10.9, "RPBE": 11.5}, "spread_in_decades": 0.2}, {"celsius": 400, "log10_per_second": {"r²SCAN+rVV10": 11.4, "rev-vdW-DF2": 11.2, "RPBE": 11.7}, "spread_in_decades": 0.2}]}]}, "notes": ["A separate search over sites and conformers found no product of this equation alone that lies more than 0.05 eV below this path's."], "states": {"about": "All of these are r²SCAN+rVV10's, unless a key names another method. An atom's number is its place in the cell, and a bonded neighbour is any atom within about 1.3 times the sum of the covalent radii, which at a saddle can be a mere contact. Energies count from the surface before the step, with any arriving gas far away. An imaginary wavenumber is from DFT's curvature along a direction that the optimiser's model gave, so its size is a lower limit. Stiff vibrations are the harmonic ones above 1300 cm⁻¹, of the atoms around the reacting bonds alone. Bader's charges are left out where their basins were doubtful, and on a slab with covalent bonds between like atoms, where their signs can mislead. Löwdin's are on another scale, and are too positive by the electrons that their orbitals miss, as their mean shows. Where a molecule has no bound empty level, its LUMO is a state of its box. A d band's centre is taken from 10 eV below the Fermi level to 5 eV above. The dipole is the whole cell's, and is positive where its positive end is on top.", "in_order": [{"state": "the surface before the step", "is": "a minimum", "bonded_neighbours_Å": {"Ti82": "N69 2.00, N104 2.12, N95 2.12, N103 2.12, N94 2.12"}, "bader_charges_e": {"Ti82": 1.84}, "loewdin_charges_e": {"Ti82": 1.0, "mean of all atoms": 0.03}, "work_function_eV": 2.79, "d_band_centres_from_the_fermi_level_eV": {"Ti82": 0.6}, "dipole_e_Å": -0.14}, {"state": "the arriving gas", "is": "a molecule of Si₂H₆", "lengths_Å": {"Si105–Si109": 2.33}, "stiff_vibrations_per_cm": [2207, 2215, 2216, 2216, 2226, 2226], "bonded_neighbours_Å": {"Si105": "H106 1.48, H107 1.48, H108 1.48, Si109 2.33", "Si109": "H112 1.48, H110 1.48, H111 1.48, Si105 2.33"}, "loewdin_charges_e": {"Si105": 0.4, "Si109": 0.4, "mean of all atoms": 0.05}, "homo_lumo_gap_eV": {"r²SCAN+rVV10": 7.19}}, {"state": "the adsorbed complex", "is": "a minimum off the path, the lowest that was found with the gas whole, which may lie at another site", "energy_eV": -1.12, "lengths_Å": {"Si105–Si109": 2.34, "Si105–N92": 1.75, "H107–Ti83": 1.95}, "stiff_vibrations_per_cm": [1357, 1422, 1956, 2060, 2201, 2217], "bonded_neighbours_Å": {"Ti83": "H107 1.95, N95 2.02, N70 2.07, N104 2.12, N96 2.15, N92 2.22", "N92": "Si105 1.75, Ti58 2.14, Ti83 2.22, Ti80 2.22, Ti79 2.24, Ti84 2.25", "Si105": "H108 1.53, H106 1.67, H107 1.67, N92 1.75, Si109 2.34", "H107": "Si105 1.67, Ti83 1.95", "Si109": "H112 1.49, H111 1.49, H110 1.51, Si105 2.34"}, "loewdin_charges_e": {"N92": -0.97, "Si105": 0.63, "H107": -0.23, "Si109": 0.38, "mean of all atoms": 0.03}, "work_function_eV": 3.05, "dipole_e_Å": -0.34, "other_bonds_since_the_reactants": "Ti80–H106, Ti83–H107 and N92–Si105 formed"}, {"state": "the path's start", "is": "a minimum", "energy_eV": -1.03, "lengths_Å": {"Si105–Si109": 2.36, "Si105–Ti82": 3.47, "Si109–Ti82": 3.0}, "stiff_vibrations_per_cm": [1362, 1419, 1935, 2177, 2187, 2193], "bonded_neighbours_Å": {"Ti82": "N69 2.00, N95 2.01, N94 2.11, N104 2.13, N103 2.22", "Si105": "H106 1.49, H107 1.49, H108 1.49, Si109 2.36", "Si109": "H110 1.53, H111 1.67, H112 1.67, N103 1.75, Si105 2.36"}, "bader_charges_e": {"Ti82": 1.81, "Si105": 1.97, "Si109": 2.22, "sum over the atoms from the gas": 0.08}, "loewdin_charges_e": {"Ti82": 0.97, "Si105": 0.34, "Si109": 0.62, "mean of all atoms": 0.03}, "work_function_eV": 3.22, "dipole_e_Å": -0.43, "other_bonds_since_the_reactants": "Ti81–H112, Ti91–H111 and N103–Si109 formed"}, {"state": "the saddle", "is": "a saddle", "lengths_Å": {"Si105–Si109": 2.67, "Si105–Ti82": 2.79, "Si109–Ti82": 2.9}, "imaginary_wavenumber_per_cm": 196, "stiff_vibrations_per_cm": [1611, 1889, 1922, 2097, 2105, 2113], "bonded_neighbours_Å": {"Ti82": "N95 2.03, N69 2.07, N94 2.12, N104 2.14, N103 2.20, Si105 2.79", "Si105": "H106 1.50, H107 1.50, H108 1.51, Si109 2.67, Ti82 2.79", "Si109": "H112 1.53, H111 1.53, H110 1.60, N103 1.73, Si105 2.67"}, "bader_charges_e": {"Ti82": 1.81, "Si105": 1.65, "Si109": 2.62, "sum over the atoms from the gas": 0.1}, "loewdin_charges_e": {"Ti82": 0.95, "Si105": 0.15, "Si109": 0.7, "mean of all atoms": 0.03}, "work_function_eV": 3.47, "dipole_e_Å": -0.59, "other_bonds_since_the_reactants": "Ti90–H110 and N103–Si109 formed"}, {"state": "the path's end", "is": "a minimum", "lengths_Å": {"Si105–Si109": 3.45, "Si105–Ti82": 2.65, "Si109–Ti82": 3.17}, "stiff_vibrations_per_cm": [1805, 1885, 2053, 2087, 2098, 2210], "bonded_neighbours_Å": {"Ti82": "N95 2.03, N94 2.12, N69 2.12, N104 2.16, N103 2.23, Si105 2.65", "Si105": "H106 1.50, H108 1.51, H107 1.56, Ti82 2.65, Ti83 3.04", "Si109": "H112 1.48, H111 1.51, H110 1.54, N103 1.72, Ti90 2.75"}, "bader_charges_e": {"Ti82": 1.79, "Si105": 1.59, "Si109": 2.85, "sum over the atoms from the gas": 0.2}, "loewdin_charges_e": {"Ti82": 0.93, "Si105": 0.11, "Si109": 0.78, "mean of all atoms": 0.03}, "work_function_eV": 3.41, "dipole_e_Å": -0.56, "other_bonds_since_the_reactants": "Ti83–Si105, Ti83–H107, Ti90–Si109, Ti90–H110 and N103–Si109 formed"}]}, "structures": {"about": "Positions in Å of the reacting groups and the atoms that hold them, with the vacuum along +z. The slab is periodic in its plane, so two bonded atoms may be printed a cell apart. The minima and saddles are r²SCAN+rVV10's.", "the path's start": "N69 9.94 4.14 10.24; Ti81 8.29 1.55 12.32; Ti82 10.06 4.16 12.23; Ti83 11.60 6.65 12.23; Ti90 5.69 3.30 12.26; Ti91 7.44 5.90 12.32; N94 10.37 2.07 12.37; N95 12.03 4.56 12.40; N103 7.89 3.73 12.40; N104 9.54 6.22 12.37; Si105 9.58 4.06 15.66; H106 10.65 3.04 15.55; H107 10.18 5.42 15.54; H108 8.98 3.95 17.02; Si109 7.80 3.71 14.15; H110 6.35 3.43 14.56; H111 7.48 5.35 14.19; H112 8.13 2.08 14.19", "the saddle": "N69 9.94 4.14 10.23; Ti81 8.30 1.53 12.26; Ti82 10.04 4.15 12.30; Ti83 11.60 6.64 12.24; Ti90 5.69 3.30 12.30; Ti91 7.44 5.92 12.26; N94 10.36 2.06 12.36; N95 12.03 4.56 12.39; N103 7.89 3.73 12.39; N104 9.52 6.23 12.36; Si105 10.26 4.20 15.08; H106 11.36 3.19 15.26; H107 10.88 5.56 15.26; H108 9.44 4.04 16.33; Si109 7.82 3.72 14.12; H110 6.25 3.41 14.27; H111 7.61 5.17 14.58; H112 8.18 2.30 14.58", "the path's end": "N69 9.94 4.14 10.25; Ti81 8.31 1.55 12.24; Ti82 10.06 4.15 12.36; Ti83 11.60 6.64 12.31; Ti90 5.68 3.29 12.27; Ti91 7.44 5.92 12.25; N94 10.36 2.06 12.39; N95 12.05 4.54 12.34; N103 7.88 3.71 12.55; N104 9.50 6.24 12.32; Si105 10.72 5.06 14.76; H106 11.85 4.39 15.50; H107 11.47 6.37 14.37; H108 9.88 5.65 15.85; Si109 7.51 3.92 14.22; H110 6.04 3.48 14.35; H111 7.47 5.39 14.56; H112 8.22 3.10 15.24"}, "run_times": ["search for the step's paths with the learned potential PET-MAD and D3(BJ) (112 atoms): 2,676 s on 16 vCPUs (Intel Xeon).", "first guesses at the step's saddles with the learned potential PET-MAD and D3(BJ) (112 atoms): 215 s on 16 vCPUs (Intel Xeon).", "searches for saddles and their ends with a learned potential, and not DFT, 3 runs (112 atoms): 27 to 385 s each on one shared H100.", "turning groups about their bonds, with no energies: 3 s on 4 vCPUs (AMD EPYC).", "relaxations with a learned potential, and not DFT, 2 runs (112 atoms): 20 to 32 s each on one shared H100.", "checks of the proposed structures with the learned potential PET-MAD and D3(BJ), 2 runs (112 atoms): 28 to 217 s each on 8 vCPUs (AMD EPYC).", "r²SCAN+rVV10 relaxation in our DFT code, with the learned potential PET-MAD choosing the steps, 8 runs (104 to 112 atoms): 171 to 338 s each on 16 vCPUs (AMD EPYC, AMD EPYC 9755, Intel Xeon).", "r²SCAN+rVV10 single point in our DFT code, with a search for lower electronic states, 11 runs (104 to 112 atoms): 539 to 2,204 s each on 16 vCPUs (AMD EPYC, AMD EPYC 9755, Intel Xeon, Intel Xeon 6975P-C).", "r²SCAN+rVV10 relaxation of a molecule in our DFT code, with the learned potential PET-MAD choosing the steps (8 atoms): 28 s on 8 vCPUs (AMD EPYC).", "r²SCAN+rVV10 single point of a molecule in our DFT code, with a search for lower electronic states (8 atoms): 34 s on 8 vCPUs (AMD EPYC).", "r²SCAN+rVV10 search for saddles and their ends in our DFT code, with the learned potential PET-MAD choosing the steps (112 atoms): 3,798 s on 16 vCPUs (AMD EPYC).", "search for the lowest product with the learned potential PET-MAD and D3(BJ) (112 atoms): 359 s on 16 vCPUs (AMD EPYC).", "rev-vdW-DF2 single point of a molecule in our DFT code, with a search for lower electronic states (8 atoms): 33 s on 8 vCPUs (Intel Xeon).", "RPBE single point of a molecule in our DFT code, with a search for lower electronic states (8 atoms): 13 s on 8 vCPUs (AMD EPYC).", "rev-vdW-DF2 single point in our DFT code, with a search for lower electronic states (104 atoms): 604 s on 16 vCPUs (AMD EPYC).", "RPBE single point in our DFT code, with a search for lower electronic states (104 atoms): 472 s on 16 vCPUs (AMD EPYC).", "rev-vdW-DF2 single points on 4 structures in our DFT code, with a search for lower electronic states (112 atoms): 3,089 s on 16 vCPUs (AMD EPYC 9755).", "RPBE single points on 4 structures in our DFT code, with a search for lower electronic states (112 atoms): 2,998 s on 16 vCPUs (AMD EPYC 9755).", "r²SCAN+rVV10 force constants by finite differences in our DFT code, 5 runs (104 to 112 atoms): 1,630 to 5,727 s each on 16 vCPUs (AMD EPYC, AMD EPYC 9755, Intel Xeon).", "r²SCAN+rVV10 force constants by finite differences in our DFT code (8 atoms): 283 s on 8 vCPUs (Intel Xeon).", "search for paths from the adsorbed complex with the learned potential PET-MAD and D3(BJ) (112 atoms): 2,311 s on 8 vCPUs (AMD EPYC 9755).", "r²SCAN+rVV10 search for a saddle in our DFT code, with the learned potential PET-MAD choosing the steps (112 atoms): 720 s on 16 vCPUs (AMD EPYC 9755)."]}